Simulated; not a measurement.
{"formula": "U2O3Br4", "space_group": "C2/m", "property": "orbital make-up of the electronic states", "method": {"name": "r²SCAN+rVV10, with Löwdin's projections of the states", "program": "our DFT code", "known_error": "In our tests on 61 crystals, our DFT code and VASP agreed within 0.05 eV on a centre and 1 point on a share nine times in ten, but another choice of orbitals often changes a share by 10 to 60% of itself, and typically moves a centre by 0.1 eV, or by 0.3 for an early metal's d and 0.7 for a metal's p."}, "notes": ["Our DFT code projects the states on free atoms' orbitals, made orthogonal by Löwdin's method, and our own script averages over energy, so counts and shares are approximate.", "A shell's centre is the mean energy of the middle 80% of its filled states, over all its element's atoms, and its marks are the means around their 10% and 90% points. Its count includes its share of the bonds, so a formally empty shell has one too.", "What a shell has below the lowest energy that is counted, as in the 2s bands of N, O and F, is left out, so its count can be short.", "Energies are from the valence-band top, and states are counted down to −12 eV. A shell may have gaps between its marks, so its centre is a mean and needn't be a level. Weight in a distant band can pull a mark far out, and the centre too.", "In reality the 5f states of U are much changed by spin–orbit coupling and by correlation, which are left out, so their figures are only a rough guide.", "The shares of the highest filled and the lowest empty state are means over any states that are degenerate with them. Those within 0.3 eV can differ, since a flatter band nearby can outweigh that state.", "The rest of the states lies in shells that aren't named, such as most elements' outer s, or in no orbital, as between the atoms. Most metals' empty p shells aren't projected on, so their neighbours' counts and shares take in part of that weight.", "The d shell of U is wide enough to take in part of the neighbours' states, so its weight in the filled states can be too high.", "These states are calculated without spin–orbit coupling, which would split Br 4p.", "The remaining notes are on the crystal's structure and ground state.", "A partly filled 5f shell has several states in r²SCAN, and a calculation can end in one that is up to 0.1 eV per atom above the lowest, with another gap and another ranking of the magnetic orders.", "The ground state's moments on uranium are the spins alone, without the orbital moments that spin–orbit coupling brings. The real moments on uranium, and their order, may be quite different, or they may vanish.", "r²SCAN puts the filled 5f levels of uranium too high and the empty ones too low, so the real gap may be much wider than r²SCAN's, as it was by 1.5 to 2 eV in our tests of three dioxides.", "With spin–orbit coupling a gap in r²SCAN+rVV10 is usually too narrow, so it needn't be nearer the real one than the gap without.", "r²SCAN+rVV10 can choose the wrong magnetic order, or give one to a crystal that really has none."], "values": {"filled_shells": {"U 6d": {"electrons_per_atom": 1.7, "centre_eV": -3.7, "lower_mark_eV": -5.0, "upper_mark_eV": -1.6}, "U 5f": {"electrons_per_atom": 2.6, "centre_eV": -1.62, "lower_mark_eV": -4.0, "upper_mark_eV": 0.0}, "O 2p": {"electrons_per_atom": 4.4, "centre_eV": -3.69, "lower_mark_eV": -5.0, "upper_mark_eV": -2.2}, "Br 4p": {"electrons_per_atom": 5.2, "centre_eV": -1.82, "lower_mark_eV": -3.2, "upper_mark_eV": -0.9}}, "shares_within_0.3_eV_of_the_valence_band_top_percent": {"U 5f": 99}, "shares_within_0.3_eV_of_the_conduction_band_bottom_percent": {"U 5f": 85, "Br 4p": 8, "U 6d": 3, "O 2p": 1, "the rest": 2}, "shares_of_the_highest_filled_state_percent": {"U 5f": 99, "Br 4p": 1}, "shares_of_the_lowest_empty_state_percent": {"U 5f": 88, "Br 4p": 4, "U 6d": 3, "O 2p": 1, "the rest": 3}}, "structure": {"cell": {"a": 17.37, "b": 4.102, "c": 7.56, "beta": 108.3}, "sites": [["U", "4i", 0.0571, 0, 0.2822], ["O", "2a", 0, 0, 0], ["O", "4i", 0.4456, 0, 0.7091], ["Br", "4i", 0.1035, 0, 0.6832], ["Br", "4i", 0.2052, 0, 0.2488]], "relaxed_in": "r²SCAN+rVV10", "starting_structure": "a calculated one from the Alexandria database"}, "ground_state": {"method": "r²SCAN+rVV10", "program": "our DFT code", "energy_above_hull_meV_per_atom": 35, "magnetic_order": "antiferromagnetic"}, "notes_on_the_results": {"notes": ["The remaining notes are on the crystal's structure and ground state.", "The crystal's relaxation began in space group P-1 with 9 atoms in the primitive cell, and ended within 0.03 Å of the higher symmetry of space group C2/m."]}, "run_times": {"this_property": ["Our DFT code, r²SCAN+rVV10 single point with density of states (18 atoms, 48 k-points, 392-point k-mesh for the density of states, spin-polarised): 2.1 min on 16 vCPUs (Intel Xeon)."]}}